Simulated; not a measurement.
{"property": "core-level binding energies and their shifts (XPS)", "surface": "Si(100)-(2×1), with one Cl on each dimer atom", "species": "SiF2 (silicon difluoride), after a reaction on the surface. It has become ClF2Si (with Cl from the slab, bonded to the surface's Si). Within the slab 1 Si–Cl bond opened.", "structure_from": "r²SCAN+rVV10 in our DFT code relaxed it, after a search with a learned potential. That search was for the whole adsorbate and met this product on the way, so other products may lie lower, and the barrier to it wasn't calculated. In that functional it lies at -1.95 eV from the clean slab and the free adsorbate.", "series": ["Core levels of the products of the adsorption of SiF2 on Si(100), changing how the surface is ended"], "slab": "The slab was cut from the bulk crystal, with 7 atomic layers and an H-capped back. The lowest 2 layers and their H are held. Here its cell has 57 Si, 16 H, 8 Cl and 2 F in all, on 1.18 nm², which makes 0.85 of the added species per nm².", "definition": "A binding energy is the energy that takes one electron out of that atom's core shell, with the other electrons relaxed and the nuclei held, as in the main line of an X-ray photoelectron spectrum (XPS). It counts from the clean face's vacuum level, with the substrate's own lines held where they are on the clean face, as spectra are aligned in practice. A measured spectrum counts from the sample's Fermi level, and so lies several eV lower, so it's the distances between the lines here, the substrate's included, that compare with one. A shift is this line less the other, so that a positive one is a higher binding energy. Its initial-state part is the change in the depth of the shell's Kohn–Sham level without a hole, and its final-state part is the rest, which is negative where the hole is better screened. Satellites, multiplets and vibrations are left out.", "method": "Plane-wave PAW DFT in VASP 6.6.1, in r²SCAN, HSE06 and PBEsol, all on that one structure, with a cutoff of 450 eV, real-space projectors, Gaussian smearing of 0.05 eV, a shifted 2×2 mesh, and the Coulomb kernel cut off across the vacuum. The PAW files are Si_GW, H, Cl_GW and F. Each energy is the difference of two self-consistent total energies, with and without the hole (ΔSCF). The hole is spherical and has no spin, and the rest of the core is frozen. The runs have no spin. The electron leaves the slab. Our own classical correction turns the thin slab, with a hole in every cell, into a thick solid with one hole. It treats the hole as a charge in a layered dielectric (after Komsa and Pasquarello, Phys. Rev. Lett. 110, 095505, 2013), whose permittivity is the slab's own answer to a field in r²SCAN. With a hole the bands' fillings are held, with few or no empty bands, so VASP's warnings of too few bands and of their order are expected. The energy is minimised until a step gains under 3 meV, or for at most 16 steps (twice, if those still gain over 30), in PBEsol from the ground state's orbitals, and then in each other functional from the last one's. That aims at the state which grows out of the ground state, though where the hole pulls an empty level down, electrons can drift into it. HSE06 took one point of that mesh, plus r²SCAN's change from there to the whole mesh. Charges are Bader's, from critic2, and count the hole's own. They're only a rough guide to a shift, since a hole makes its atom's basin swell, and the border between two atoms of one element moves easily. So a species' gain of Bader electrons overstates what the hole draws from the slab, most of all where its atom is bonded to the surface. A bond here is a distance within about 0.4 Å of the sum of two covalent radii.", "scale": "The calculation gives only differences, so each functional is made to match one measured line of each element, which no shift depends on: Si 2p3/2 at 107.1 eV in SiH4 gas (our estimate from the 107.3 eV that Ozaki et al., 2016 give for Si 2p, which we take for the doublet's centre); F 1s at 694.31 eV in HF gas (as given by Beach, 1985); Cl 2p3/2 at 207.39 eV in HCl gas (as given by Beach, 1985).", "known_errors": "Our lab check was on bare and ended faces of Si, Ge, diamond and SiC, small organic molecules on Si and Ge, and bare III–V faces. r²SCAN missed 31 measured shifts between two lines of one element in one sample by 0.12 eV on average, or 25% of their mean size (HSE06 by 0.12 eV and PBEsol by 0.14 eV), and by 0.6 at most, and had the right sign in 24 of the 25 of 0.2 eV or more. It missed 6 distances between lines of unlike elements by 0.17 eV on average, or 0.06% (HSE06 by 0.16 eV and PBEsol by 0.24 eV), and by 0.3 at most. In a change of those from one species or surface to another it missed by 0.23 eV, or 25% of the changes' mean size. That met our own marks. It had no case like this one, with such a species on this sort of substrate, so these values' errors may be larger. On the molecules by which we chose the PAW files, r²SCAN's shifts differed on average from those of all-electron PySCF, whose whole core relaxes, by 0.18 eV for Si (7%; 6 molecules; 0.11 eV in the final-state part alone), 0.03 eV for F (3%; 8 molecules; 0.01 eV in the final-state part alone) and 0.09 eV for Cl (3%; 7 molecules; 0.03 eV in the final-state part alone). In tests on a few insulators and semiconductors, a line moved by 0.03 eV on average and 0.16 at most with the holes twice as far apart, at the same coverage (21 holes, in PBEsol); by 0.03 eV on average and 0.10 at most with a thicker slab (9 holes, in PBEsol); by 0.01 eV on average and 0.08 at most with a finer k-mesh (15 holes, in PBEsol); by 0.03 eV on average and 0.13 at most with a cutoff of 600 eV and exact projectors (9 holes, in r²SCAN). No shift of a surface species from a free molecule was checked against measurements, and such a one also has the error of the face's vacuum level. The lines are for this coverage, and include the field of the species in the other cells. In three PBEsol tests outside metals, a quarter of the coverage moved a line by 0.14 to 0.37 eV, or 14 to 27% of the species' change to the vacuum level. A line also depends on its structure: bonds 0.02 Å shorter moved one molecule's Hf 4f by 0.22 eV.", "substrate": {"about": "Its own lines are of a hole on one atom near the clean slab's middle, which is only 6 Å under its outermost atoms, moved by their initial-state shifts to the mean of that element's atoms there.", "binding_energy_eV": {"Si 2p3/2": {"r²SCAN": 104.93, "HSE06": 105.07, "PBEsol": 105.01}}, "standard_deviation_of_those_atoms'_levels_in_r²SCAN_eV": {"Si": 0.14}, "electronic_permittivity_in_the_slab's_middle_in_r²SCAN": 11.4, "change_of_the_vacuum_level_from_the_clean_face's_in_r²SCAN_eV": -0.02}, "lines": [{"line": "Si 2p3/2", "atom": "Si1", "which_is": "Si in F2Si, bonded to 2 F, and to Cl and Si of the surface", "atoms_like_it_with_itself": 1, "bond_lengths_ang": {"F": [1.58, 1.58], "surface Cl": [2.02], "surface Si": [2.33]}, "height_over_the_clean_face's_outermost_heavy_atom_ang": 0.1, "binding_energy_eV": {"r²SCAN": 108.07, "HSE06": 108.19, "PBEsol": 107.84}, "shifts": [{"from": "the substrate's own line", "eV": {"r²SCAN": 3.15, "HSE06": 3.12, "PBEsol": 2.84}, "initial-state_part_in_r²SCAN_eV": 1.68, "final-state_part_in_r²SCAN_eV": 1.47}, {"from": "free SiF2's Si bonded to 2 F", "eV": {"r²SCAN": -2.13, "HSE06": -2.16, "PBEsol": -2.35}, "initial-state_part_in_r²SCAN_eV": 1.03, "final-state_part_in_r²SCAN_eV": -3.16}], "in_r²SCAN": {"bader_charge_without_and_with_the_hole_e": [2.21, 1.93], "species'_gain_of_bader_electrons_with_the_hole": 1.06, "correction_for_the_hole's_images_already_included_eV": 2.76}}, {"line": "F 1s", "atom": "F2", "which_is": "F in F2Si, bonded to Si", "atoms_like_it_with_itself": 2, "bond_lengths_ang": {"Si": [1.58]}, "height_over_the_clean_face's_outermost_heavy_atom_ang": 0.5, "binding_energy_eV": {"r²SCAN": 691.73, "HSE06": 691.69, "PBEsol": 691.63}, "shifts": [{"from": "free SiF2's F bonded to Si", "eV": {"r²SCAN": -1.48, "HSE06": -1.42, "PBEsol": -1.59}, "initial-state_part_in_r²SCAN_eV": 0.39, "final-state_part_in_r²SCAN_eV": -1.87}], "in_r²SCAN": {"bader_charge_without_and_with_the_hole_e": [-0.84, -0.03], "species'_gain_of_bader_electrons_with_the_hole": 0.56, "correction_for_the_hole's_images_already_included_eV": 2.84}}, {"line": "Si 2p3/2", "atom": "Si3", "which_is": "surface Si bonded to 3 Si, and to Si of the species", "atoms_like_it_with_itself": 1, "bond_lengths_ang": {"Si": [2.36, 2.36, 2.42], "species Si": [2.33]}, "height_over_the_clean_face's_outermost_heavy_atom_ang": -1.9, "binding_energy_eV": {"r²SCAN": 105.03, "HSE06": 105.2, "PBEsol": 105.11}, "shifts": [{"from": "the substrate's own line", "eV": {"r²SCAN": 0.1, "HSE06": 0.13, "PBEsol": 0.11}, "initial-state_part_in_r²SCAN_eV": -0.03, "final-state_part_in_r²SCAN_eV": 0.13}], "in_r²SCAN": {"bader_charge_without_and_with_the_hole_e": [0.15, -1.48], "correction_for_the_hole's_images_already_included_eV": 2.51}}, {"line": "Cl 2p3/2", "atom": "Cl4", "which_is": "surface Cl bonded to Si of the species", "atoms_like_it_with_itself": 1, "bond_lengths_ang": {"species Si": [2.02]}, "height_over_the_clean_face's_outermost_heavy_atom_ang": 1.7, "binding_energy_eV": {"r²SCAN": 205.33, "HSE06": 205.35, "PBEsol": 205.25}, "in_r²SCAN": {"bader_charge_without_and_with_the_hole_e": [-0.73, 0.04], "correction_for_the_hole's_images_already_included_eV": 3.02}}], "agreement_of_the_functionals": {"shifts_whose_sign_they_agree_on": 4, "shifts_whose_sign_they_disagree_on": 0, "their_mean_span": "0.18 eV, or 10% of the shifts' mean size"}, "clean_face's_top_atoms'_binding_energies_in_r²SCAN_eV": ["Cl bonded to Si, 0.0 Å deep: 204.56", "Si bonded to Cl and 3 Si, 1.9 Å deep: 105.80", "Si bonded to 4 Si, 3.2 Å deep: 104.85"], "structure": {"about": "In Å, with z along the outward normal. The atoms with lines are numbered, and the rest of the species and the slab's nearest atoms follow.", "cell_ang": [[10.872, 0.0, 0.0], [0.0, 10.872, 0.0], [0.0, 0.0, 23.0]], "atoms": ["Si1 0.00 0.00 0.00", "F2 0.36 1.50 0.34", "Si3 0.89 -0.64 -2.06", "Cl4 0.50 -1.14 1.59", "F -1.57 -0.04 -0.18", "Si 1.81 1.16 -3.28", "Si -0.90 -1.56 -3.28", "Si 2.60 -2.35 -2.07", "Cl -2.50 2.86 -0.07", "Cl -2.35 -3.02 -0.12", "Cl 3.22 2.59 -0.13", "Cl 5.81 -0.14 -0.15", "Si 3.09 -0.12 -4.77", "Si 0.37 -2.85 -4.78"]}, "run_times": ["the ground state of a slab in VASP, in PBEsol and then r²SCAN, with its answer to a field (83 atoms): 413 s on 16 vCPUs (Intel Xeon).", "the ground state of a slab in VASP, in PBEsol and then r²SCAN and then HSE06 (83 atoms): 800 s on 16 vCPUs (AMD EPYC).", "a core hole of a slab in VASP, in PBEsol and then r²SCAN, 4 runs (83 atoms): 235 to 330 s each on 16 vCPUs (AMD EPYC, Intel Xeon).", "a core hole of a slab in VASP, in PBEsol and then r²SCAN and then HSE06, 4 runs (83 atoms): 246 to 384 s each on 16 vCPUs (AMD EPYC)."]}